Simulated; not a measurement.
{"formula": "Bi2WO6", "space_group": "C2/m", "property": "phonon spectrum", "method": {"name": "harmonic phonons by finite displacements in r²SCAN", "program": "Our DFT code for the forces and phonopy 4.13 for the interpolation, with our own scripts for the force constants and sums", "known_error": "In our tests of r²SCAN, 11 of 136 crystals with a measured structure had an imaginary mode, and in 7 crystals whose lowest mode was at 20i to 73i cm⁻¹, VASP's lay within 9 cm⁻¹ of it."}, "notes": ["The force constants are from frozen waves at 14 distinct wavevectors, on a superlattice that is at least 15 Å across.", "The LO–TO splitting is from Born charges and ε∞ found by perturbation theory in our DFT code with r²SCAN.", "The optical frequencies at Γ are without the shift of the longitudinal modes.", "The zone's boundary is listed only where a wave doubles the cell.", "The dispersion's lines are in the reciprocal axes of the conventional cell, and run from Γ up to the wave that doubles the primitive cell. A point with * is interpolated, which is least sure for the lowest branches, and can make a real mode imaginary. At ζ = 0 the longitudinal modes have their shift for that direction.", "A negative frequency is an imaginary one.", "Wavevectors q are in the reciprocal axes of the conventional cell.", "The vibrations are calculated without spin–orbit coupling, which can shift them with such heavy atoms.", "The remaining notes are on the crystal's structure and ground state.", "A real form can lie above another if it is made at high pressure or temperature. DFT can also misrank two forms, as r²SCAN puts rutile above anatase, and hcp Co above bcc.", "With spin–orbit coupling a gap in r²SCAN is usually too narrow, so it needn't be nearer the real one than the gap without."], "caution": "Some of these results are doubtful; see the notes after them.", "structure": {"cell": {"a": 16.205, "b": 3.809, "c": 8.247, "beta": 102.09}, "sites": [["Bi", "4i", 0.167, 0, 0.07], ["Bi", "4i", 0.1798, 0, 0.6034], ["W", "4i", 0.4967, 0, 0.2961], ["O", "4i", 0.0062, 0, 0.6851], ["O", "4i", 0.2318, 0, 0.3647], ["O", "4i", 0.2526, 0, 0.8819], ["O", "4i", 0.3917, 0, 0.1615], ["O", "4i", 0.4219, 0, 0.4898], ["O", "4i", 0.4289, 0, 0.8329]], "relaxed_in": "r²SCAN", "starting_structure": "a calculated one from the Materials Project"}, "values": {"has_imaginary_modes": true, "most_imaginary_frequency_cm-1": -159, "most_imaginary_at": "Γ", "highest_frequency_cm-1": 976, "optical_frequencies_at_gamma_cm-1": [-159, -89, 24, 40, 41, 48, 48, 54, 70, 74, 79, 86, 113, 129, 153, 155, 162, 184, 187, 223, 234, 260, 260, 265, 266, 282, 285, 289, 309, 317, 332, 348, 367, 369, 375, 380, 384, 422, 426, 433, 440, 456, 479, 604, 611, 616, 628, 735, 776, 870, 891], "highest_longitudinal_frequency_at_gamma_cm-1": 918, "frequencies_at_zone_boundary_cm-1": {"q = (1, 0, 0)": [-144, -92, 6, 23, 30, 38, 42, 45, 58, 63, 74, 75, 79, 85, 93, 120, 138, 139, 149, 167, 182, 201, 214, 220, 229, 247, 257, 274, 296, 296, 297, 331, 339, 347, 349, 368, 369, 378, 378, 387, 424, 426, 439, 462, 479, 520, 611, 613, 614, 628, 737, 809, 889, 904], "q = (0, 0, 1/2)": [-137, -101, 29, 30, 36, 37, 39, 41, 64, 66, 70, 79, 80, 87, 96, 104, 109, 134, 150, 156, 179, 189, 232, 252, 255, 262, 267, 281, 282, 282, 314, 319, 348, 348, 349, 362, 371, 372, 379, 398, 419, 427, 433, 446, 484, 491, 611, 625, 628, 680, 738, 776, 884, 893], "q = (1, 0, 1/2)": [-136, -92, 27, 30, 37, 39, 43, 44, 47, 55, 66, 67, 78, 85, 112, 117, 142, 145, 146, 148, 182, 188, 222, 230, 244, 252, 257, 276, 280, 295, 322, 338, 340, 352, 354, 363, 369, 376, 376, 386, 420, 427, 435, 469, 474, 484, 611, 611, 628, 642, 742, 796, 874, 906], "q = (1/2, 1/2, 0)": [-97, -65, 44, 52, 58, 65, 72, 75, 77, 82, 93, 100, 103, 121, 124, 128, 132, 143, 157, 164, 202, 210, 225, 230, 253, 257, 279, 289, 294, 308, 315, 317, 330, 347, 352, 367, 374, 381, 390, 391, 433, 450, 472, 479, 494, 501, 510, 559, 687, 689, 789, 797, 957, 976], "q = (1/2, 1/2, 1/2)": [-96, -73, 44, 56, 58, 62, 72, 77, 78, 81, 98, 107, 113, 121, 127, 131, 133, 139, 153, 162, 200, 212, 213, 220, 256, 265, 273, 286, 290, 301, 315, 316, 326, 328, 348, 366, 369, 380, 385, 406, 439, 450, 489, 490, 492, 497, 506, 559, 687, 690, 791, 795, 958, 976]}, "dispersion_cm-1": {"(ζ, 0, 0)": {"ζ = 0": [-159, -89, 0, 0, 0, 24, 40, 41, 48, 49, 54, 72, 74, 86, 113, 123, 131, 153, 155, 162, 184, 188, 223, 237, 260, 265, 266, 275, 285, 289, 301, 309, 317, 340, 349, 369, 375, 380, 384, 391, 422, 426, 440, 450, 479, 520, 611, 616, 622, 628, 735, 809, 891, 903], "ζ = 1/2": [-152, -90, 6, 19, 23, 39, 41, 43, 46, 58, 61, 66, 77, 85, 109, 123, 129, 148, 154, 164, 181, 195, 221, 228, 241, 260, 263, 270, 286, 291, 299, 326, 333, 341, 346, 367, 376, 380, 380, 389, 423, 426, 439, 457, 479, 520, 611, 614, 619, 628, 736, 809, 890, 903], "ζ = 1": [-144, -92, 6, 23, 30, 38, 42, 45, 58, 63, 74, 75, 79, 85, 93, 120, 138, 139, 149, 167, 182, 201, 214, 220, 229, 247, 257, 274, 296, 296, 297, 331, 339, 347, 349, 368, 369, 378, 378, 387, 424, 426, 439, 462, 479, 520, 611, 613, 614, 628, 737, 809, 889, 904]}, "(0, ζ, 0)": {"ζ = 0": [-89, -9, 0, 0, 0, 40, 40, 48, 49, 54, 70, 74, 79, 86, 113, 129, 153, 155, 162, 184, 187, 223, 234, 244, 260, 265, 266, 282, 285, 289, 309, 317, 332, 348, 367, 368, 369, 375, 380, 422, 426, 433, 440, 446, 456, 479, 604, 611, 616, 735, 775, 780, 870, 891], "ζ = 1/2": [-97, -64, 43, 50, 56, 67, 70, 76, 78, 80, 92, 96, 115, 118, 127, 129, 129, 141, 157, 163, 203, 213, 221, 230, 256, 256, 282, 284, 295, 308, 315, 317, 330, 349, 351, 367, 376, 380, 390, 392, 432, 450, 472, 478, 494, 505, 507, 559, 687, 689, 789, 797, 957, 976], "ζ = 1": [-144, -92, 6, 23, 30, 38, 42, 45, 58, 63, 74, 75, 79, 85, 93, 120, 138, 139, 149, 167, 182, 201, 214, 220, 229, 247, 257, 274, 296, 296, 297, 331, 339, 347, 349, 368, 369, 378, 378, 387, 424, 426, 439, 462, 479, 520, 611, 613, 614, 628, 737, 809, 889, 904]}, "(0, 0, ζ)": {"ζ = 0": [-159, -89, 0, 0, 0, 24, 40, 41, 48, 54, 56, 74, 78, 86, 89, 113, 139, 153, 155, 162, 184, 204, 223, 255, 260, 265, 266, 278, 285, 289, 309, 313, 317, 347, 364, 369, 375, 380, 384, 403, 422, 426, 433, 440, 479, 484, 611, 616, 628, 683, 735, 780, 886, 891], "ζ = 1/4*": [-151, -93, 19, 20, 27, 39, 41, 42, 51, 53, 64, 76, 81, 86, 89, 121, 126, 135, 156, 159, 182, 197, 226, 255, 259, 263, 264, 279, 283, 285, 316, 316, 324, 348, 363, 364, 372, 377, 381, 400, 419, 427, 435, 444, 482, 488, 611, 620, 628, 681, 737, 778, 884, 892], "ζ = 1/2": [-137, -101, 29, 30, 36, 37, 39, 41, 64, 66, 70, 79, 80, 87, 96, 104, 109, 134, 150, 156, 179, 189, 232, 252, 255, 262, 267, 281, 282, 282, 314, 319, 348, 348, 349, 362, 371, 372, 379, 398, 419, 427, 433, 446, 484, 491, 611, 625, 628, 680, 738, 776, 884, 893]}}, "density_of_states": {"bin_width_cm-1": 50, "percent_of_modes": [6, 15, 10, 7, 7, 8, 9, 9, 4, 7, 1, 2, 1, 3, 1, 3, 1, 1, 2, 1], "percent_imaginary": 2.5}, "mean_frequency_cm-1": null, "zero_point_energy_meV_per_atom": null, "vibrational_entropy_J_per_K_mol_atoms": null, "isochoric_heat_capacity_J_per_K_mol_atoms": null}, "measured": ["Measured on Bi2WO6 (orthorhombic Aurivillius, Pca21): highest zone-centre phonon 816 cm⁻¹ (powder, 300 K, Raman)."], "ground_state": {"method": "r²SCAN", "program": "our DFT code", "energy_above_hull_meV_per_atom": 22, "magnetic_order": "none"}, "notes_on_the_results": {"notes": ["There are imaginary modes at 14 of the 14 wavevectors that were calculated. The lowest calculated mode is 159i cm⁻¹ at Γ. It has 80% of its kinetic energy on O and 19% on W, and moves the atoms mostly along b. O moves furthest. So the crystal would distort at 0 K, unless zero-point motion prevents it. Heat can make such a structure stable, which harmonic phonons can't show.", "The sums over the modes don't count as values, since they need every mode to be real. With every imaginary mode, which is 2.5% of all, taken as a real one of the same size, the sums over the zone give a mean frequency of 306 cm⁻¹, a zero-point energy of 57.0 meV per atom, and at 298 K an entropy of 26.5 and a heat capacity of 20.1 J/(K·mol of atoms). The lowest gap in the spectrum runs from 818 to 870 cm⁻¹.", "The remaining notes are on the crystal's structure and ground state.", "The crystal lies 22 meV per atom above another structure of this formula, a measured one (COD 2108252) in space group Pca2_1.", "Without spin–orbit coupling, a wide gap in r²SCAN of an oxide of Bi is typically within about 10% of the measured edge of absorption."]}, "run_times": {"this_property": ["Our DFT code, r²SCAN single point, 317 runs: from 13 s (18 atoms, 128 k-points) to 2.6 min (72 atoms, 32 k-points) on 16 vCPUs (AMD EPYC), summing to 6.5 h.", "Our DFT code, r²SCAN DFPT permittivity and Born charges with their ground state (18 atoms, 80 k-points, further k-points of its own for the field's response): 29 s on 16 vCPUs (AMD EPYC).", "phonopy, phonon spectrum and thermal properties from given force constants (18 atoms): 10 s on 4 vCPUs (AMD EPYC).", "phonopy, phonon density of states from given force constants (18 atoms): 5 s on 4 vCPUs (AMD EPYC).", "phonopy, phonon dispersion from given force constants (18 atoms): 3 s on 4 vCPUs (AMD EPYC).", "Together these used 104 vCPU-hours."]}}